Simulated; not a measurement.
{"formula": "Ga3AlO6", "space_group": "R-3", "property": "point defect", "of": {"defect": "Si on Al's site"}, "method": {"name": "HSE06 supercell at one k-point, with the atoms relaxed from where r²SCAN left them after a search in PBEsol, and corrected for its size, with r²SCAN's changes of energy in a larger supercell of 220 atoms", "program": "VASP 6.6.1, with our DFT code for the band gap and the permittivities, and pydefect 0.10.1 for the correction", "known_error": "Twenty donors' levels were 0.13 eV from measured ones on average, but the eight deeper than 0.1 eV were 0.3 off and the worst 1.2; those tests had no larger supercell and no relaxation in the hybrid."}, "notes": ["Charges from +1 to −1 were calculated, in a supercell of 80 atoms whose images lie 9.9 Å apart. There, at one mean-value k-point, away from Γ, VASP relaxed twelve defect structures with PBEsol, and then, with r²SCAN, the best at each charge that the defect held. A relaxation stops, often at its first step in the second functional, once it is predicted to gain under 4 meV more in the first or 8 meV in the second, and that gain is counted. One that runs out of steps may have up to 50 meV left. The size correction (after Kumagai and Oba) uses a static permittivity of 11.5 to 16.3 by axis.", "Only the nearest neighbours are listed, so longer bonds may be left out.", "The remaining notes are on the crystal's structure and ground state.", "The gap in r²SCAN is typically 20 to 30% too narrow, by our tests."], "caution": "Some of these results are doubtful; see the notes after them.", "values": {"host_band_gap_eV": 5.29, "stable_charges": [1, 0], "further_charges_may_be_stable": true, "transition_levels": [{"charges": "+1/0", "above_valence_band_eV": 5.27, "below_conduction_band_eV": 0.02, "kind": "shallow donor"}]}, "structure": {"cell": {"a": 4.929, "c": 26.675}, "sites": [["Ga", "6c", 0, 0, 0.0737], ["Ga", "6c", 0, 0, 0.1784], ["Ga", "6c", 0, 0, 0.3213], ["Al", "6c", 0, 0, 0.4258], ["O", "18f", 0.001, 0.2994, 0.3759], ["O", "18f", 0.0109, 0.6955, 0.1246]], "relaxed_in": "r²SCAN", "starting_structure": "an ordered model of a disordered alloy, made by putting other elements into a structure from the Materials Project or the Crystallography Open Database and relaxing it with the learned potential PET-OMat"}, "ground_state": {"method": "r²SCAN", "program": "our DFT code", "energy_above_hull_meV_per_atom": 21, "magnetic_order": "none"}, "notes_on_the_results": {"notes": ["VASP then relaxed the perfect cell and two of the defect's structures in HSE06, on the same lattice. The perfect cell's atoms hardly moved. The valence-band top is the perfect cell's highest level, moved by r²SCAN's step from its k-point to the true top. The gap of 5.29 eV is HSE06's by our DFT code on r²SCAN's structure, plus the 0.01 eV by which relaxing widened it at the cell's k-point.", "With r²SCAN, VASP also relaxed the states that are stable or nearly so in a larger supercell, of 220 atoms whose images lie 13.0 Å apart, and corrected them likewise. That changed their energies by −0.03 eV at +1. HSE06 wasn't run in that cell, and its energies at those charges are given the same changes.", "As the Fermi level rises through the gap, the defect's charge goes from +1 to 0. (+1/0) is shallow: no deeper state of its electron was found, and a hydrogen-like model with a calculated band mass of 0.3 free-electron masses binds it by roughly 0.024 eV. No negative state was found to be stable in the gap.", "Counting from the valence-band top, the study from r²SCAN's energies, in HSE06's gap of 5.28 eV on r²SCAN's structure, has (+1/0) shallow, about 0.024 eV from the conduction-band bottom by a hydrogen-like model.", "At a charge of +1, it has 6 O at 1.76 to 1.88 Å, where Al had 6 O at 1.87 to 1.99 Å.", "In HSE06 some of the charge is in a band at a charge of 0, so that state is left out.", "The defect's own relaxation in HSE06 gained 0.02 eV at +1.", "At a charge of −1 the extra electrons spread widely from each of the search's usual starting structures that settled in PBEsol, whose conduction band lies too low. So four distorted starting structures were relaxed again at a k-point where that band lies 0.80 eV higher. None gave a settled structure with those electrons localised in the gap. A DX centre isn't ruled out.", "These further numbers aren't settled. A state at a charge of 0 isn't counted, since some of the charge is in a band. If it is counted, then by HSE06's own states, at +1 and 0, (+1/0) lies 0.67 eV inside the conduction band. The energy of so spread an electron depends on the cell. At its one k-point, the perfect crystal's lowest empty level lies 1.07 eV above the conduction-band bottom, and the electron gains up to 0.17 eV by exchange with itself.", "A shallow level's depth isn't the hybrid's own, since the model takes its mass and permittivity from the study in r²SCAN. HSE06 often makes so wide a gap too narrow, by a few tenths of an eV or, in the widest, by over 2 eV, so levels may lie further from one edge or both than is given, and one just inside the true gap may be missed."]}, "run_times": {"this_property": ["Our DFT code, r²SCAN single point (20 atoms, 50 k-points): 4 s on 4 vCPUs (AMD EPYC).", "Our DFT code, HSE06 single point with band energies (20 atoms, 32 k-points, bands at 2 k-points): 32 s on 16 vCPUs (AMD EPYC).", "Our DFT code, r²SCAN single point with band energies (20 atoms, 108 k-points, bands at 4 k-points): 10 s on 4 vCPUs (AMD EPYC).", "Our DFT code, r²SCAN DFPT Γ-point phonons, permittivity and Born charges with their ground state (20 atoms, 50 k-points, further k-points of its own for the field's response): 22 s on 16 vCPUs (AMD EPYC).", "pydefect, finite-size charge corrections, 16 runs: 2 to 3 s each on 4 vCPUs, summing to 37 s.", "Its runs, timed or not, include those on the perfect crystal, and the semilocal search for the defect's structures."]}}